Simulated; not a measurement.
{"formula": "K2SbF5", "space_group": "Cmcm", "property": "large polarons", "method": {"name": "r²SCAN, by Fröhlich's model and Feynman's solution of it, from the band masses, the Born charges and the vibrations at Γ", "program": "dft", "known_error": "In our tests on six simple semiconductors and halides, the electrons' coupling lay within 20% of the value that follows from measurements in five (listed by Devreese, arXiv:cond-mat/0004497) and was half of it in CuCl (whose measured phonon we took from memory), and holes, edges of d or f bands and compounds of Pb, Bi or Po weren't tested."}, "notes": ["Spin–orbit coupling is left out. Where an edge is made of the levels of Sb, other than s levels, it can change that carrier's mass severalfold, and the other values change with the mass.", "Masses are in electron masses, at the polar phonons' energy from each band edge, and α is the Fröhlich coupling. The model leaves out short-range forces, which can trap a carrier whatever its α.", "Here k is in the reciprocal vectors of the cell that is given.", "The remaining notes are on the crystal's structure and ground state.", "The gap of a halide in r²SCAN is typically 25 to 35% too narrow, by our tests."], "caution": "Some of these results are doubtful; see the notes after them.", "structure": {"cell": {"a": 6.225, "b": 13.275, "c": 6.55}, "sites": [["K", "4c", 0, 0.0612, 0.25], ["K", "4c", 0, 0.7441, 0.25], ["Sb", "4c", 0, 0.411, 0.25], ["F", "4c", 0, 0.2635, 0.25], ["F", "16h", 0.238, 0.381, 0.0337]], "relaxed_in": "r²SCAN", "starting_structure": "a measured one from the Crystallography Open Database"}, "values": {"electron_frohlich_coupling": null, "electron_polaron_binding_meV": null, "electron_polaron_mass_m_e": null, "hole_frohlich_coupling": null, "hole_polaron_binding_meV": null, "hole_polaron_mass_m_e": null, "mean_longitudinal_polar_phonon_meV": null}, "ground_state": {"method": "r²SCAN", "program": "dft", "energy_above_hull_meV_per_atom": 0, "magnetic_order": "none"}, "notes_on_the_results": {"notes": ["A vibration at Γ is too near zero to tell whether the crystal would distort. It lies at 27i cm⁻¹, and its kinetic energy is 80% F and 20% K.", "ε∞ is 2.29. What follows is for the undistorted crystal, and leaves out any vibration that stays imaginary with the long wave's own field. By the others, 1/ε∞ − 1/ε₀, as a mean over directions, is 0.302. The longitudinal polar modes that screen most lie between 16 and 68 meV. One mean stands for them only roughly. Of all this, only ε∞ counts as a value.", "Electrons, at a point near k = (0, 1, 0.2): the conductivity mass is 1.1, and α uses ⟨√m⟩² = 1.1. Summed over the polar modes, α is 6.48, and with a mean phonon of 36 meV the length √(ħ/2mω) is 9.6 Å. The polaron is bound by 267 meV, and its mass is 12. The polaron's binding and mass are unsure, since so strongly coupled a carrier may well trap itself and hop, which a large polaron's model doesn't describe. None of these numbers for the electrons counts as a value, since the crystal may distort.", "Holes, at a point near k = (0.27, 0, 0): the conductivity mass is 7.4, and α uses ⟨√m⟩² = 8.4. Summed over the polar modes, α is 17.62, and with a mean phonon of 37 meV the length √(ħ/2mω) is 3.5 Å. The polaron is bound by 1310 meV, and its mass is 22000. With the band's anisotropy, the coupling is taken to add to the polaron's mass as α = 20.20 would in a round band. By direction and band, the masses run from about 4.6 to 20 or more, so one mass stands for them only roughly. The polaron's binding and mass are unsure, since so strongly coupled a carrier may well trap itself and hop, which a large polaron's model doesn't describe. None of these numbers for the holes counts as a value, since the crystal may distort."]}, "run_times": {"this_property": ["r²SCAN DFPT Γ-point phonons, permittivity and Born charges with their ground state (16 atoms, 36 k-points, further k-points of its own for the field's response): 29 s on 16 vCPUs (AMD EPYC).", "r²SCAN single point with band energies, 2 runs (16 atoms, 36 k-points): 10 s (bands at 99 k-points) and 12 s (bands at 105 k-points) on 16 vCPUs (AMD EPYC).", "r²SCAN single point with band energies, 2 runs (16 atoms, 36 k-points): 6 s (bands at 5 k-points) and 7 s (bands at 1 k-point) on 4 vCPUs (AMD EPYC).", "Together these used 14 vCPU-minutes."]}}